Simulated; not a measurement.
{"material": "amorphous Si₂Ta₂O₉ on Si", "family": "amorphous insulators on silicon, germanium and other cubic channels", "design": {"channel": "Si", "host": "Ta", "guest": "Si", "share": 0.5, "nitrogen": 0}, "what": "one periodic stack of amorphous Si₂Ta₂O₉ and Si(001), with two interfaces", "formula": "Ta18O97Si106", "method": "A stack is periodic, with two abrupt interfaces on Si(001), and has no native oxide, interlayer, hydrogen or fixed charge. The insulator has just enough extra anions to take the electrons of the faces' cut bonds. The insulator was melted and quenched between the faces by the learned potential PET-MAD, with every mass set to 25 u, under restraints that keep the channel whole, its back bonds free of anions, the anions apart and the film unpolarised. Then r²SCAN relaxed it for up to about eight steps at one k-point, with the channel's inner planes held, and lined up the two sides by the potentials at their atoms. The insulator's edges are medians over 6 cells of the glass alone, which PET-MAD quenched and r²SCAN relaxed. They are from PBE0 with 1/ε∞ of exact exchange, in one snapshot of PET-MAD's zero-point and 300 K vibrations. The channel's edges are HSE06's at r²SCAN's lattice, with the valence edge raised as spin–orbit coupling raises r²SCAN's. The code is our DFT code, but for the channel's lattice and spin–orbit shift and the glass's ε∞, which are VASP's.", "check_against_measurements": {"summary": "This method failed its check, against internal photoemission from one group on 12 channels and photoemission from seven groups on silicon. Between channels, a change in the insulator's conduction edge over the channel's valence edge was 0.68 eV off (root mean square), where 0.5 was allowed and predicting no change gives 0.70. A change of insulator was 0.69 eV off for electrons, against 0.64, and 0.87 for holes, against 0.92. Without silica, both were about twice as far off as predicting no change. Against internal photoemission, the conduction edges of insulators other than silica lay 0.5 eV too low on silicon, on average, and 0.5 eV too high on germanium. Barriers for holes were 0.7 eV too high on average, and Al₂O₃'s and HfO₂'s on silicon 0.9 to 2.3 eV too high. Nine of the alloy channels weren't compared, SiGe among them. The channel's gap, which the barrier for electrons subtracts, is unchecked, as are the density, the permittivity and the bonds.", "properties": {}}, "caveats": ["The potential feels no long-range field, and it sets where the ions near the interface end up, and so the interface's dipole. Melting eight pairs again in r²SCAN moved their mean barriers by up to 0.7 eV, and the standard errors leave that out.", "A stack has a gap if r²SCAN gives it over 0.3 eV at its one k-point. The others are averaged in, and the mean is unsound if they are the majority.", "By our own rule, a cell is partly crystallised if its cations' strongest Bragg peak is over half a perfect crystal's. Glassy ones have 0.15 to 0.4 of it, and some lie between.", "The hybrid's gaps of these glasses can miss those of real films by about 2 eV either way. Silica's is 9.9 eV against a measured 8.9 (Afanas'ev and Stesmans, 2000)."], "against_photoemission": "This very pair wasn't compared. In the check's Si₀.₆Hf₀.₄O₂ on Si, the insulator's conduction edge over the channel's valence edge is 0.28 eV above one group's measured value, and the barrier for holes is 1.22 eV above one group's measured value. In the check's SiO₂ on Si, the insulator's conduction edge over the channel's valence edge is 0.11 eV below the median of 3 series of measurements (whose values span 0.2 eV), and the barrier for holes is 1.13 eV above the median of 5 series of measurements (whose values span 0.5 eV). In the check's Ta₂O₅ on Si, the barrier for holes is 0.53 eV above one group's measured value. This design may miss by another amount.", "this_stack": {"electron_barrier_ev": 0.303, "hole_barrier_ev": 5.339, "r2scan_gap_at_one_k_point_ev": 0.071}, "mean_of_all_stacks": {"electron_barrier_ev": 0.954, "hole_barrier_ev": 4.686, "percent_with_a_gap": 60.0}, "partly_crystallised": false, "strongest_bragg_peak_of_the_cations": 0.219, "mean_atom_of_the_channel_faces": {"bonds_to_insulator_anions": 2.125, "bonds_to_insulator_cations": 0.0, "bonds_along_the_face": 0.0, "share_with_under_four_bonds": 0.062}, "largest_force_left_ev_angstrom": 0.079, "quench_ps": 13.8, "structure_from_learned_potential": {"lattice_angstrom": [[10.88, 0.0, 0.0], [0.0, 10.88, 0.0], [0.0, 0.0, 32.936]], "sites_fractional": [["Si", 0.0215, 0.0441, 0.4135], ["Si", 0.2309, 0.2509, 0.4015], ["Si", 0.0098, 0.5272, 0.4273], ["Si", 0.219, 0.7332, 0.4117], ["Si", 0.5045, 0.0361, 0.4103], ["Si", 0.7007, 0.2338, 0.3919], ["Si", 0.5055, 0.5637, 0.4341], ["Si", 0.7391, 0.7288, 0.4175], ["Si", 0.1114, 0.3917, 0.3677], ["Si", 0.3743, 0.1345, 0.3651], ["Si", 0.1152, 0.8823, 0.3739], ["Si", 0.3776, 0.6256, 0.3764], ["Si", 0.6022, 0.4037, 0.3714], ["Si", 0.8734, 0.1302, 0.3695], ["Si", 0.6214, 0.8747, 0.3779], ["Si", 0.8754, 0.6178, 0.3745], ["Si", 0.0001, 0.2541, 0.3286], ["Si", 0.2473, 0.9973, 0.3301], ["Si", 0.9964, 0.7488, 0.3322], ["Si", 0.2544, 0.5033, 0.3308], ["Si", 0.5066, 0.257, 0.3283], ["Si", 0.7467, 0.9941, 0.332], ["Si", 0.5005, 0.751, 0.3331], ["Si", 0.7508, 0.4996, 0.3308], ["Si", 0.125, 0.125, 0.289], ["Si", 0.375, 0.375, 0.289], ["Si", 0.125, 0.625, 0.289], ["Si", 0.375, 0.875, 0.289], ["Si", 0.625, 0.125, 0.289], ["Si", 0.875, 0.375, 0.289], ["Si", 0.625, 0.625, 0.289], ["Si", 0.875, 0.875, 0.289], ["Si", 0.0, 0.0, 0.2477], ["Si", 0.25, 0.25, 0.2477], ["Si", 0.0, 0.5, 0.2477], ["Si", 0.25, 0.75, 0.2477], ["Si", 0.5, 0.0, 0.2477], ["Si", 0.75, 0.25, 0.2477], ["Si", 0.5, 0.5, 0.2477], ["Si", 0.75, 0.75, 0.2477], ["Si", 0.125, 0.375, 0.2065], ["Si", 0.375, 0.125, 0.2065], ["Si", 0.125, 0.875, 0.2065], ["Si", 0.375, 0.625, 0.2065], ["Si", 0.625, 0.375, 0.2065], ["Si", 0.875, 0.125, 0.2065], ["Si", 0.625, 0.875, 0.2065], ["Si", 0.875, 0.625, 0.2065], ["Si", 0.0, 0.25, 0.1652], ["Si", 0.25, 0.0, 0.1652], ["Si", 0.0, 0.75, 0.1652], ["Si", 0.25, 0.5, 0.1652], ["Si", 0.5, 0.25, 0.1652], ["Si", 0.75, 0.0, 0.1652], ["Si", 0.5, 0.75, 0.1652], ["Si", 0.75, 0.5, 0.1652], ["Si", 0.125, 0.125, 0.1239], ["Si", 0.375, 0.375, 0.1239], ["Si", 0.125, 0.625, 0.1239], ["Si", 0.375, 0.875, 0.1239], ["Si", 0.625, 0.125, 0.1239], ["Si", 0.875, 0.375, 0.1239], ["Si", 0.625, 0.625, 0.1239], ["Si", 0.875, 0.875, 0.1239], ["Si", 0.9972, 0.0013, 0.0828], ["Si", 0.2506, 0.2558, 0.0831], ["Si", 0.9933, 0.5001, 0.0821], ["Si", 0.2516, 0.7507, 0.0843], ["Si", 0.5073, 0.995, 0.0817], ["Si", 0.7501, 0.2482, 0.0781], ["Si", 0.4983, 0.498, 0.0809], ["Si", 0.7469, 0.7477, 0.0827], ["Si", 0.1179, 0.3755, 0.0415], ["Si", 0.3889, 0.1354, 0.0452], ["Si", 0.1347, 0.8831, 0.0449], ["Si", 0.3611, 0.6204, 0.0417], ["Si", 0.6263, 0.3818, 0.0356], ["Si", 0.8733, 0.1093, 0.0363], ["Si", 0.6257, 0.8616, 0.0377], ["Si", 0.851, 0.6094, 0.0424], ["Si", 0.0257, 0.2223, 0.0018], ["Si", 0.2429, 0.0334, 0.0088], ["Si", 0.0585, 0.7835, 0.9881], ["Si", 0.1965, 0.5374, 0.0018], ["Si", 0.5024, 0.2469, 0.997], ["Si", 0.7992, 0.9296, 0.9973], ["Si", 0.4942, 0.7247, 0.9986], ["Si", 0.7157, 0.5363, 0.9912], ["Ta", 0.8455, 0.0833, 0.8626], ["O", 0.0955, 0.9633, 0.5269], ["O", 0.9926, 0.2783, 0.9576], ["O", 0.4065, 0.7657, 0.9597], ["Ta", 0.3569, 0.9775, 0.7096], ["Si", 0.0149, 0.2906, 0.7126], ["Si", 0.4417, 0.9456, 0.8784], ["O", 0.5772, 0.4294, 0.5317], ["O", 0.0561, 0.2648, 0.758], ["Ta", 0.1894, 0.3797, 0.4916], ["O", 0.5053, 0.4295, 0.4568], ["O", 0.9195, 0.6703, 0.6357], ["O", 0.3773, 0.0376, 0.5367], ["O", 0.4649, 0.1747, 0.7751], ["O", 0.4212, 0.0235, 0.4516], ["O", 0.1202, 0.6226, 0.4184], ["O", 0.9762, 0.668, 0.7096], ["Si", 0.5613, 0.7397, 0.8327], ["Ta", 0.3691, 0.1312, 0.4951], ["Ta", 0.0349, 0.301, 0.9018], ["O", 0.5213, 0.61, 0.8514], ["O", 0.6412, 0.712, 0.6552], ["O", 0.3039, 0.3524, 0.7457], ["O", 0.9774, 0.7544, 0.5234], ["O", 0.7998, 0.2028, 0.8248], ["O", 0.3135, 0.9904, 0.7644], ["O", 0.3961, 0.3063, 0.9681], ["O", 0.1055, 0.5101, 0.7808], ["O", 0.6851, 0.3284, 0.7731], ["Si", 0.6311, 0.0627, 0.9361], ["O", 0.2092, 0.3035, 0.9138], ["O", 0.0132, 0.4837, 0.901], ["O", 0.4146, 0.4305, 0.9016], ["O", 0.9097, 0.9167, 0.5773], ["O", 0.6811, 0.9838, 0.7789], ["O", 0.4944, 0.466, 0.7861], ["O", 0.5048, 0.022, 0.9147], ["O", 0.62, 0.1346, 0.4175], ["O", 0.152, 0.8096, 0.9493], ["O", 0.1793, 0.1706, 0.4975], ["Si", 0.3154, 0.5045, 0.6326], ["O", 0.5436, 0.8437, 0.8662], ["O", 0.6633, 0.517, 0.6109], ["O", 0.2458, 0.5443, 0.492], ["O", 0.5801, 0.3672, 0.7059], ["Ta", 0.9818, 0.2853, 0.5749], ["O", 0.1934, 0.5643, 0.6545], ["O", 0.7207, 0.9599, 0.9555], ["O", 0.5309, 0.2129, 0.4935], ["O", 0.7537, 0.7603, 0.7319], ["Ta", 0.7126, 0.4959, 0.557], ["O", 0.7692, 0.5081, 0.9452], ["O", 0.1353, 0.124, 0.9916], ["O", 0.0631, 0.405, 0.453], ["Si", 0.0319, 0.8583, 0.5539], ["O", 0.8417, 0.4962, 0.7613], ["O", 0.9384, 0.7216, 0.8028], ["O", 0.5789, 0.3177, 0.8446], ["O", 0.935, 0.5803, 0.468], ["Ta", 0.0225, 0.5426, 0.6576], ["O", 0.4475, 0.5527, 0.6511], ["O", 0.7801, 0.5303, 0.6862], ["O", 0.5167, 0.9119, 0.7129], ["O", 0.3189, 0.8802, 0.8956], ["Ta", 0.1684, 0.3372, 0.7982], ["Si", 0.2944, 0.8538, 0.9437], ["Si", 0.3671, 0.706, 0.5795], ["Si", 0.8756, 0.6886, 0.4943], ["O", 0.3105, 0.9806, 0.9683], ["O", 0.0787, 0.6337, 0.9937], ["O", 0.4976, 0.7755, 0.7895], ["Si", 0.2174, 0.9008, 0.6247], ["O", 0.254, 0.8852, 0.6768], ["O", 0.3006, 0.4187, 0.8289], ["Ta", 0.2309, 0.1958, 0.6427], ["O", 0.6444, 0.6164, 0.4287], ["O", 0.245, 0.1805, 0.808], ["O", 0.7703, 0.4558, 0.8397], ["O", 0.7761, 0.6261, 0.5266], ["O", 0.8196, 0.8938, 0.6623], ["O", 0.1288, 0.2231, 0.598], ["O", 0.252, 0.4992, 0.9574], ["O", 0.9623, 0.1661, 0.5324], ["Ta", 0.9143, 0.9959, 0.6272], ["Si", 0.8405, 0.7648, 0.8382], ["O", 0.9933, 0.1233, 0.8852], ["O", 0.4108, 0.0268, 0.8386], ["Ta", 0.9741, 0.6002, 0.7633], ["Si", 0.4939, 0.3548, 0.4986], ["Ta", 0.8444, 0.4948, 0.8935], ["O", 0.2733, 0.0428, 0.6181], ["O", 0.3369, 0.8107, 0.6122], ["Si", 0.3593, 0.0936, 0.7986], ["O", 0.8635, 0.274, 0.7063], ["O", 0.1366, 0.1375, 0.4119], ["Si", 0.3196, 0.6768, 0.4897], ["O", 0.0651, 0.3219, 0.8419], ["O", 0.8929, 0.1614, 0.6141], ["O", 0.8575, 0.9121, 0.8487], ["O", 0.3547, 0.33, 0.5171], ["O", 0.084, 0.3775, 0.5376], ["O", 0.8442, 0.6701, 0.8755], ["O", 0.4542, 0.6511, 0.4713], ["Ta", 0.8022, 0.7188, 0.6777], ["O", 0.8263, 0.3756, 0.5588], ["O", 0.8023, 0.7748, 0.4615], ["O", 0.5159, 0.681, 0.5856], ["Ta", 0.4598, 0.4482, 0.8463], ["Ta", 0.4689, 0.3361, 0.7516], ["O", 0.0723, 0.972, 0.6424], ["O", 0.7048, 0.7486, 0.8161], ["Si", 0.714, 0.3282, 0.822], ["Ta", 0.749, 0.3974, 0.7216], ["O", 0.7166, 0.1045, 0.8975], ["Ta", 0.6233, 0.8523, 0.7564], ["O", 0.5998, 0.1686, 0.9684], ["O", 0.992, 0.425, 0.6193], ["O", 0.0985, 0.2154, 0.68], ["O", 0.8538, 0.3192, 0.8946], ["O", 0.3473, 0.1333, 0.6882], ["O", 0.1286, 0.825, 0.5895], ["O", 0.9152, 0.8358, 0.9819], ["Si", 0.3169, 0.3829, 0.9355], ["O", 0.3097, 0.3538, 0.6358], ["O", 0.0271, 0.4377, 0.7042], ["O", 0.3321, 0.7396, 0.5336], ["O", 0.6011, 0.6299, 0.9814], ["Si", 0.5626, 0.6179, 0.6278], ["O", 0.2858, 0.3005, 0.4449], ["O", 0.3079, 0.5679, 0.588], ["Si", 0.0549, 0.087, 0.5039], ["O", 0.2536, 0.7721, 0.4587], ["O", 0.9879, 0.0427, 0.462]]}, "structure_after_r2scan": {"lattice_angstrom": [[10.88, 0.0, 0.0], [0.0, 10.88, 0.0], [0.0, 0.0, 32.936]], "sites_fractional": [["Si", 0.0237, 0.0431, 0.4124], ["Si", 0.2316, 0.2493, 0.4012], ["Si", 0.0074, 0.5227, 0.4227], ["Si", 0.2141, 0.7347, 0.4117], ["Si", 0.5043, 0.0362, 0.4105], ["Si", 0.7, 0.2342, 0.3932], ["Si", 0.5011, 0.573, 0.4338], ["Si", 0.7366, 0.731, 0.4165], ["Si", 0.1105, 0.3925, 0.3693], ["Si", 0.3743, 0.1337, 0.3654], ["Si", 0.1139, 0.8826, 0.3731], ["Si", 0.3747, 0.6305, 0.377], ["Si", 0.6021, 0.4014, 0.3701], ["Si", 0.8743, 0.1329, 0.3708], ["Si", 0.6203, 0.8769, 0.378], ["Si", 0.8714, 0.6212, 0.3741], ["Si", 0.0011, 0.2545, 0.3289], ["Si", 0.2474, 0.9976, 0.3298], ["Si", 0.9955, 0.7482, 0.3316], ["Si", 0.2542, 0.5032, 0.3314], ["Si", 0.5055, 0.2548, 0.3279], ["Si", 0.7474, 0.9962, 0.3322], ["Si", 0.5005, 0.7513, 0.3331], ["Si", 0.7508, 0.4996, 0.3301], ["Si", 0.125, 0.125, 0.289], ["Si", 0.375, 0.375, 0.289], ["Si", 0.125, 0.625, 0.289], ["Si", 0.375, 0.875, 0.289], ["Si", 0.625, 0.125, 0.289], ["Si", 0.875, 0.375, 0.289], ["Si", 0.625, 0.625, 0.289], ["Si", 0.875, 0.875, 0.289], ["Si", 0.0, 0.0, 0.2477], ["Si", 0.25, 0.25, 0.2477], ["Si", 0.0, 0.5, 0.2477], ["Si", 0.25, 0.75, 0.2477], ["Si", 0.5, 0.0, 0.2477], ["Si", 0.75, 0.25, 0.2477], ["Si", 0.5, 0.5, 0.2477], ["Si", 0.75, 0.75, 0.2477], ["Si", 0.125, 0.375, 0.2065], ["Si", 0.375, 0.125, 0.2065], ["Si", 0.125, 0.875, 0.2065], ["Si", 0.375, 0.625, 0.2065], ["Si", 0.625, 0.375, 0.2065], ["Si", 0.875, 0.125, 0.2065], ["Si", 0.625, 0.875, 0.2065], ["Si", 0.875, 0.625, 0.2065], ["Si", 0.0, 0.25, 0.1652], ["Si", 0.25, 0.0, 0.1652], ["Si", 0.0, 0.75, 0.1652], ["Si", 0.25, 0.5, 0.1652], ["Si", 0.5, 0.25, 0.1652], ["Si", 0.75, 0.0, 0.1652], ["Si", 0.5, 0.75, 0.1652], ["Si", 0.75, 0.5, 0.1652], ["Si", 0.125, 0.125, 0.1239], ["Si", 0.375, 0.375, 0.1239], ["Si", 0.125, 0.625, 0.1239], ["Si", 0.375, 0.875, 0.1239], ["Si", 0.625, 0.125, 0.1239], ["Si", 0.875, 0.375, 0.1239], ["Si", 0.625, 0.625, 0.1239], ["Si", 0.875, 0.875, 0.1239], ["Si", 0.9975, 0.001, 0.0828], ["Si", 0.2508, 0.2562, 0.0835], ["Si", 0.9909, 0.5035, 0.0818], ["Si", 0.2524, 0.7503, 0.0847], ["Si", 0.5087, 0.9952, 0.0823], ["Si", 0.7506, 0.2478, 0.0782], ["Si", 0.5012, 0.4962, 0.0811], ["Si", 0.749, 0.7444, 0.0833], ["Si", 0.1203, 0.3788, 0.0422], ["Si", 0.3909, 0.1366, 0.0465], ["Si", 0.1362, 0.8831, 0.0457], ["Si", 0.3664, 0.6219, 0.043], ["Si", 0.6307, 0.3833, 0.035], ["Si", 0.8743, 0.1105, 0.0357], ["Si", 0.6295, 0.8628, 0.0392], ["Si", 0.8719, 0.6329, 0.0396], ["Si", 0.0306, 0.2231, 0.0031], ["Si", 0.2464, 0.0341, 0.0103], ["Si", 0.0592, 0.7824, 0.9899], ["Si", 0.2068, 0.5372, 0.0025], ["Si", 0.5064, 0.2455, 0.9987], ["Si", 0.8015, 0.93, 0.9974], ["Si", 0.5003, 0.727, 0.0003], ["Si", 0.7245, 0.5438, 0.9948], ["Ta", 0.8518, 0.0861, 0.8637], ["O", 0.1013, 0.9597, 0.5272], ["O", 0.0, 0.2784, 0.9578], ["O", 0.4116, 0.7691, 0.9615], ["Ta", 0.3549, 0.9731, 0.708], ["Si", 0.0228, 0.2857, 0.7126], ["Si", 0.4449, 0.9507, 0.8783], ["O", 0.578, 0.4332, 0.5286], ["O", 0.0647, 0.2641, 0.7583], ["Ta", 0.1901, 0.3811, 0.4898], ["O", 0.4968, 0.4366, 0.4552], ["O", 0.9218, 0.6665, 0.634], ["O", 0.39, 0.0471, 0.5389], ["O", 0.4723, 0.1772, 0.776], ["O", 0.424, 0.0225, 0.453], ["O", 0.1166, 0.6255, 0.421], ["O", 0.9801, 0.6679, 0.7086], ["Si", 0.5648, 0.7449, 0.8318], ["Ta", 0.3734, 0.1326, 0.4955], ["Ta", 0.0402, 0.3066, 0.9028], ["O", 0.5248, 0.6155, 0.851], ["O", 0.6385, 0.6985, 0.6555], ["O", 0.315, 0.3551, 0.746], ["O", 0.9828, 0.7488, 0.5198], ["O", 0.7993, 0.2033, 0.8261], ["O", 0.316, 0.9955, 0.7632], ["O", 0.4044, 0.2965, 0.9663], ["O", 0.1088, 0.5134, 0.7795], ["O", 0.6917, 0.3299, 0.773], ["Si", 0.6364, 0.0625, 0.9375], ["O", 0.2147, 0.3081, 0.9136], ["O", 0.0172, 0.4879, 0.9028], ["O", 0.4222, 0.4303, 0.9013], ["O", 0.9092, 0.9097, 0.5741], ["O", 0.6849, 0.9811, 0.7732], ["O", 0.5016, 0.467, 0.7859], ["O", 0.5135, 0.0331, 0.912], ["O", 0.6196, 0.1338, 0.4185], ["O", 0.1569, 0.8162, 0.9516], ["O", 0.1831, 0.1671, 0.4977], ["Si", 0.3122, 0.4961, 0.63], ["O", 0.5463, 0.8491, 0.8652], ["O", 0.6622, 0.5146, 0.6075], ["O", 0.2454, 0.546, 0.4922], ["O", 0.5912, 0.3669, 0.7055], ["Ta", 0.979, 0.2791, 0.5716], ["O", 0.1902, 0.5524, 0.6529], ["O", 0.7155, 0.9508, 0.956], ["O", 0.5321, 0.2184, 0.4914], ["O", 0.7523, 0.7497, 0.7299], ["Ta", 0.7149, 0.4933, 0.5538], ["O", 0.7771, 0.5151, 0.9472], ["O", 0.14, 0.1254, 0.9926], ["O", 0.0612, 0.4053, 0.4543], ["Si", 0.0328, 0.8514, 0.5513], ["O", 0.8456, 0.4982, 0.7603], ["O", 0.9413, 0.7263, 0.8014], ["O", 0.5828, 0.3205, 0.8447], ["O", 0.9266, 0.5717, 0.4651], ["Ta", 0.0175, 0.5332, 0.6561], ["O", 0.445, 0.5425, 0.6488], ["O", 0.7999, 0.5206, 0.6831], ["O", 0.5137, 0.9037, 0.7105], ["O", 0.3253, 0.8854, 0.8976], ["Ta", 0.174, 0.3437, 0.7979], ["Si", 0.2992, 0.8575, 0.9458], ["Si", 0.3612, 0.7023, 0.5791], ["Si", 0.8774, 0.6841, 0.4911], ["O", 0.3184, 0.9848, 0.9699], ["O", 0.0934, 0.6325, 0.9911], ["O", 0.5002, 0.7775, 0.7886], ["Si", 0.2099, 0.894, 0.6242], ["O", 0.2441, 0.8833, 0.6774], ["O", 0.3061, 0.4268, 0.8283], ["Ta", 0.2302, 0.1878, 0.6401], ["O", 0.6429, 0.6192, 0.4302], ["O", 0.2513, 0.1869, 0.8081], ["O", 0.7747, 0.4582, 0.8403], ["O", 0.7807, 0.6263, 0.526], ["O", 0.8148, 0.8879, 0.6597], ["O", 0.1214, 0.2111, 0.5981], ["O", 0.2686, 0.4974, 0.959], ["O", 0.9638, 0.1579, 0.5305], ["Ta", 0.9084, 0.9897, 0.6237], ["Si", 0.8447, 0.7682, 0.8374], ["O", 0.0008, 0.1303, 0.8842], ["O", 0.4093, 0.0273, 0.8378], ["Ta", 0.9768, 0.6038, 0.762], ["Si", 0.491, 0.359, 0.4962], ["Ta", 0.848, 0.5002, 0.8953], ["O", 0.2714, 0.0331, 0.6167], ["O", 0.3283, 0.7997, 0.6143], ["Si", 0.3625, 0.0968, 0.7977], ["O", 0.8716, 0.2644, 0.7075], ["O", 0.1389, 0.137, 0.4141], ["Si", 0.3158, 0.6806, 0.4893], ["O", 0.0725, 0.3304, 0.8416], ["O", 0.8864, 0.1547, 0.6116], ["O", 0.8612, 0.9153, 0.8485], ["O", 0.3562, 0.3312, 0.5172], ["O", 0.0862, 0.3702, 0.5383], ["O", 0.85, 0.674, 0.8748], ["O", 0.4524, 0.6578, 0.4724], ["Ta", 0.8031, 0.7145, 0.6751], ["O", 0.8259, 0.3695, 0.5565], ["O", 0.8035, 0.7759, 0.4604], ["O", 0.5102, 0.6814, 0.5857], ["Ta", 0.4654, 0.4527, 0.8465], ["Ta", 0.4799, 0.3369, 0.7513], ["O", 0.0663, 0.9656, 0.6398], ["O", 0.7081, 0.7523, 0.8157], ["Si", 0.7181, 0.3314, 0.8223], ["Ta", 0.7606, 0.3926, 0.7205], ["O", 0.734, 0.1092, 0.9024], ["Ta", 0.624, 0.8479, 0.7531], ["O", 0.6048, 0.1621, 0.9716], ["O", 0.9875, 0.4145, 0.6188], ["O", 0.1061, 0.2078, 0.6807], ["O", 0.8591, 0.3252, 0.8954], ["O", 0.3543, 0.1263, 0.6857], ["O", 0.1252, 0.8159, 0.5882], ["O", 0.9218, 0.8487, 0.979], ["Si", 0.3264, 0.3811, 0.9358], ["O", 0.3082, 0.3458, 0.6324], ["O", 0.0324, 0.4325, 0.7039], ["O", 0.3258, 0.7416, 0.5339], ["O", 0.6061, 0.6325, 0.9827], ["Si", 0.5597, 0.6104, 0.6258], ["O", 0.2857, 0.301, 0.4452], ["O", 0.3053, 0.5622, 0.586], ["Si", 0.0606, 0.0806, 0.5023], ["O", 0.2486, 0.7763, 0.459], ["O", 0.9926, 0.0333, 0.4615]]}, "definitions": "The barrier for holes is the channel's valence edge less the insulator's, and that for electrons is the insulator's conduction edge less the channel's. By our own rule, the glass's valence edge passes over one filled level for every 20 anions, which in oxides usually puts it 0.2 to 0.7 eV under the highest, and with nitrogen can put it further. Its conduction edge passes over up to as many empty levels that are spread over fewer than ten atoms.", "run_times": ["r²SCAN and HSE06 on the channel's crystal in our DFT code (8 atoms): 26 s on 16 vCPUs (Intel Xeon).", "melt, quench and vibrations of the glass with PET-MAD, 6 runs (104 atoms): 1,718 to 2,191 s each on 4 vCPUs (AMD EPYC).", "r²SCAN relaxation of the glass in our DFT code, 6 runs (104 atoms): 182 to 539 s each on 16 vCPUs (AMD EPYC, Intel Xeon).", "levels of the glass in our DFT code, once with HSE06 and twice with dielectric-dependent PBE0, 6 runs (104 atoms): 229 to 577 s each on 16 vCPUs (AMD EPYC, Intel Xeon).", "melt and quench of the insulator on the channel with PET-MAD, 10 runs (221 atoms): 618 to 1,160 s each on 16 vCPUs (AMD EPYC, Intel Xeon).", "r²SCAN relaxation of the stack in our DFT code, 10 runs (221 atoms): 90 to 298 s each on 16 vCPUs (AMD EPYC, Intel Xeon)."]}